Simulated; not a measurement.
{"guest": "Cl", "face": "TiN(100)", "about": "Cl in place of Ti, from the face inwards. That bears on whether it gathers at the face of a growing film of TiN, or is buried in it.", "method": "Plane-wave PAW DFT in VASP 6.6.1, with its usual datasets at 450 eV. rev-vdW-DF2 made the structures, from the proposals of the learned potential PET-MAD. RPBE, BEEF-vdW and r²SCAN+rVV10 are single points on those, with all lengths scaled to each one's own lattice. The face is an ideal one, in a small cell with no other defect, and energies are electronic unless they say otherwise. The slab is Ti48N48, 10.6 Å thick with its lowest 32 atoms held, in a cell of 0.72 nm² by 24.1 Å. Its k-mesh is 3×3 for structures and 4×4 shifted for energies, which are extrapolated from a Gaussian smearing of 0.2 eV, and have a dipole correction. The slab's runs have no spin, and each state was tested for a magnet from one start in rev-vdW-DF2. Against rev-vdW-DF2's, lengths are +1.1% in RPBE, +0.6% in BEEF-vdW, +0.0% in r²SCAN+rVV10. The guest is counted from HCl less ½ H2, in the gas, and the atom that it replaces from solid Ti, which needn't be in equilibrium with this compound.", "search": "One Ti atom was replaced in each of 3 of its planes. At each site, PET-MAD relaxed 32 starts up to 1.5 Å off the site, and DFT the lowest one or two that stayed within 2.4 Å of it and left the other atoms on theirs. Any structure in which whole planes of the film had slid was set aside, even if lower, since these values are for the unfaulted film. The guest may be lower between the atoms, on top of the face, or where a neighbour has filled the site, none of which is sought here, and nor is any barrier.", "known_errors": ["Our check against measurements, mostly quoted ones, had only lone atoms in pure metals, with no halogen and only two on a lattice site. It added the interstitials' zero-point energies. For the deepest H's energy against the enthalpy of solution in the bulk, in 14 cases (H), rev-vdW-DF2 was off by a mean 0.11 eV (24% of their mean size), and by 21% in the changes between them, which met our mark. The first figure is 42% in RPBE, 52% in BEEF-vdW and 23% in r²SCAN+rVV10. For the face's state against the deepest, beside the enthalpy of segregation, in 15 cases (C, S, Si and H), rev-vdW-DF2 was off by a mean 0.29 eV (23% of their mean size), and by 56% in the changes between them, which missed our mark. The first figure is 25% in RPBE, 25% in BEEF-vdW and 30% in r²SCAN+rVV10. Those on a lattice site were off by 0.70 eV (50%) and 0.75 eV (79%), against measurements that we had marked beforehand as weak.", "In random samples, the differences between a case's states and tops moved by a mean 0.01 eV (1% of their mean size) and at most 0.10 eV, in 174 cases, with two more k-points each way in rev-vdW-DF2. Lone atoms' formation energies then moved by a mean 0.01 eV (1% of their mean size) and at most 0.14 eV, in 171 cases. The Bader charges' grid wasn't tested.", "Our DFT code, a second code with its own datasets, differed on the energies between states and tops by a mean 0.02 eV (1% of their mean size) and at most 0.14 eV, in 122 cases, and in r²SCAN+rVV10 by a mean 0.02 eV (1% of their mean size) and at most 0.15 eV, in 122 cases. It didn't repeat the formation energies.", "On lattice sites, a larger slab moved those differences in rev-vdW-DF2 by a mean 0.11 eV (13% of their mean size) and at most 0.53 eV, in 18 cases, and the formation energies by a mean 0.09 eV (5% of their mean size) and at most 0.59 eV, in 20 cases.", "Between the atoms, a larger slab moved those differences in rev-vdW-DF2 by a mean 0.08 eV (4% of their mean size) and at most 0.37 eV, in 9 cases, and the formation energies by a mean 0.05 eV (4% of their mean size) and at most 0.20 eV, in 9 cases.", "With three times the starts, on the same potential, 1 of 119 states and 1 of 15 tops were new or over 0.05 eV lower."], "sites": [{"site_under_the_outermost_atoms_Å": 0.2, "outcome": "No minimum was found with the guest on that site. DFT's starts ended 2 with the guest over 2.4 Å from the site."}, {"site_under_the_outermost_atoms_Å": 2.2, "the_guest_lies": "beside or over the vacancy, rather than in it", "formation_energy_eV": {"rev-vdW-DF2": 9.51, "RPBE": 9.54, "BEEF-vdW": 9.33, "r²SCAN+rVV10": 9.64, "range": "0.31 eV, 3% of their mean size", "signs": "agree"}, "energy_over_that_at_4.2_Å_eV": {"rev-vdW-DF2": 0.75, "RPBE": 0.64, "BEEF-vdW": 0.71, "r²SCAN+rVV10": 0.81, "range": "0.17 eV, 23% of their mean size", "signs": "agree"}, "in_rev-vdW-DF2": {"move_off_the_site_Å": 0.8, "height_over_the_clean_face's_outermost_atoms_Å": -2.58, "nearest_neighbours_Å": {"N": [2.2, 2.2, 2.21, 2.66], "Ti": [2.3, 2.34, 2.34]}, "bader_charge_e": -0.41, "largest_move_of_a_film_atom_Å": 0.54, "it_and_its_neighbours_Å": "Cl 0.00 0.00 -2.58; N -0.56 -1.95 -1.75; N -0.60 0.65 -4.61; N 1.98 0.60 -1.82; Ti 1.61 -1.57 -2.09; Ti 1.60 0.53 -4.21; Ti -0.49 -1.56 -4.26; N -2.57 0.46 -2.06"}}, {"site_under_the_outermost_atoms_Å": 4.2, "the_guest_lies": "in the site", "formation_energy_eV": {"rev-vdW-DF2": 8.76, "RPBE": 8.9, "BEEF-vdW": 8.62, "r²SCAN+rVV10": 8.83, "range": "0.28 eV, 3% of their mean size", "signs": "agree"}, "in_rev-vdW-DF2": {"move_off_the_site_Å": 0.65, "height_over_the_clean_face's_outermost_atoms_Å": -3.6, "nearest_neighbours_Å": {"N": [2.19, 2.38, 2.38, 2.38, 2.38], "Ti": [2.41, 2.41, 2.41, 2.41]}, "bader_charge_e": -0.45, "largest_move_of_a_film_atom_Å": 0.73, "it_and_its_neighbours_Å": "Cl 0.00 0.00 -3.60; N 0.00 0.00 -1.41; N 0.00 -2.27 -4.33; N -2.27 0.00 -4.33; N 2.27 0.00 -4.33; N 0.00 2.27 -4.33; Ti -1.96 0.00 -2.20; Ti 0.00 -1.96 -2.20; Ti 0.00 1.96 -2.20; Ti 1.96 0.00 -2.20"}}], "doubts": ["Some of these results are doubtful; see the notes after them."], "notes_on_the_results": {"doubts": ["The state at 2.2 Å isn't the lowest that was found. A structure with the guest over 2.4 Å from the site lies 7.74 eV lower, in rev-vdW-DF2 on the structures' mesh, and such structures weren't sought for themselves.", "The state at 4.2 Å may be a magnet, as its test with spin gave no usable energy."]}, "run_times": ["rev-vdW-DF2 single points on a crystal at several volumes in VASP, 2 runs (2 atoms): 486 to 539 s each on 16 vCPUs (AMD EPYC).", "RPBE single points on a crystal at several volumes in VASP, 2 runs (2 atoms): 38 to 63 s each on 16 vCPUs (AMD EPYC).", "BEEF-vdW single points on a crystal at several volumes in VASP, 2 runs (2 atoms): 399 to 542 s each on 16 vCPUs (AMD EPYC).", "r²SCAN+rVV10 single points on a crystal at several volumes in VASP, 2 runs (2 atoms): 128 to 160 s each on 16 vCPUs (AMD EPYC).", "a search with the learned potential PET-MAD, 4 runs (96 atoms): 50 to 159 s each on 16 vCPUs (AMD EPYC).", "rev-vdW-DF2 relaxation of a slab in VASP, with the learned potential PET-MAD choosing the steps, 8 runs (96 atoms): 1,981 to 13,172 s each on 16 vCPUs (AMD EPYC, Intel Xeon).", "rev-vdW-DF2 single point on a slab in VASP, with Bader's charges by critic2, 3 runs (96 atoms): 1,133 to 1,751 s each on 16 vCPUs (AMD EPYC, Intel Xeon).", "RPBE, BEEF-vdW and r²SCAN+rVV10 single points on a slab in VASP, 3 runs (96 atoms): 5,494 to 8,722 s each on 16 vCPUs (AMD EPYC).", "rev-vdW-DF2 test for spin in VASP, 3 runs (96 atoms): 3,907 to 16,120 s each on 16 vCPUs (AMD EPYC).", "rev-vdW-DF2 relaxation of a molecule, and its single points in four functionals, in VASP, 2 runs (2 atoms): 132 to 182 s each on 16 vCPUs (AMD EPYC)."]}